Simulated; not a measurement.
{"formula": "La6SnSb", "space_group": "P4/mmm", "property": "Mössbauer parameters", "of": {"nucleus": "121Sb"}, "method": {"name": "r²SCAN", "program": "dft", "known_error": "In our tests its isomer shifts missed 16 measured ones by 0.5 mm/s on average, and its quadrupole couplings missed 83 measured ones of various elements, three of them Sb's, by 10% in the median."}, "notes": ["The parameters are for atoms at rest. Velocities are for the γ ray of 37.13 keV. The coupling is eQVzz, for the ground level's tabulated quadrupole moment Q of −543 mb (Stone, IAEA, INDC(NDS)-0833, 2021).", "The isomer shift is against InSb, from the density at the nucleus by a straight line that is fitted to the measured shifts of 16 sites. In our tests that line put InSb itself at +0.47 mm/s, and not at zero. How well it ranks similar crystals hasn't been tested.", "Spin–orbit coupling is left out, which can move the gradients at and beside Sn and Sb. In our tests it moved some heavy elements' by next to nothing, and Bi's in Bi₂Se₃ by over half."], "structure": {"cell": {"a": 5.028, "c": 10.068}, "sites": [["La", "1a", 0, 0, 0], ["La", "1b", 0, 0, 0.5], ["La", "4i", 0, 0.5, 0.2507], ["Sn", "1c", 0.5, 0.5, 0], ["Sb", "1d", 0.5, 0.5, 0.5]], "relaxed_in": "r²SCAN", "starting_structure": "a calculated one from the Alexandria database"}, "values": {"sites": {"Sb": {"isomer_shift_mm_per_s": 1.55, "quadrupole_coupling_mm_per_s": 0.32, "Vzz_1e21_V_per_m2": -0.74, "asymmetry": 0, "Vzz_axis": "along c"}}}, "ground_state": {"method": "r²SCAN", "program": "dft", "energy_above_hull_meV_per_atom": 45, "magnetic_order": "none"}, "notes_on_the_results": {"notes": ["By Löwdin's projections, Sb's valence shell holds 1.52 s and 3.69 p electrons, of which the p orbital along the axis of Vzz holds 1.23 electrons, and the two across it 1.23 each on average. These counts move charge from anions to cations, so they compare only between sites with like neighbours, and to about 0.03 electron. In our tests an imbalance of under 0.2 electron followed the gradient poorly. In a few test crystals an s electron was worth about −19 mm/s of shift, and a p electron +1."]}, "run_times": {"this_property": ["r²SCAN single point with electric field gradients (8 atoms, 1,536 k-points): 17 s on 16 vCPUs (AMD EPYC).", "r²SCAN single point with electric field gradients (8 atoms, 810 k-points): 25 s on 4 vCPUs (AMD EPYC).", "r²SCAN single point (8 atoms, 384 k-points): 27 s on 4 vCPUs (AMD EPYC).", "Together these used 8.0 vCPU-minutes."]}}